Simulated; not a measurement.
{"formula": "Al2Si4O10(O2)", "space_group": "P-1", "property": "large polarons", "method": {"name": "r²SCAN+rVV10, by Fröhlich's model and Feynman's solution of it, from the band masses, the Born charges and the vibrations at Γ, with the response to a field in r²SCAN", "program": "dft", "known_error": "In our tests on six simple semiconductors and halides, the electrons' coupling lay within 20% of the value that follows from measurements in five (listed by Devreese, arXiv:cond-mat/0004497) and was half of it in CuCl (whose measured phonon we took from memory), and holes, edges of d or f bands and compounds of Pb, Bi or Po weren't tested."}, "notes": ["Masses are in electron masses, at the polar phonons' energy from each band edge, and α is the Fröhlich coupling. The model leaves out short-range forces, which can trap a carrier whatever its α.", "Here k is in the reciprocal vectors of the cell that is given.", "The remaining notes are on the crystal's structure and ground state.", "The gap in r²SCAN+rVV10 is typically 20 to 30% too narrow, by our tests."], "caution": "Some of these results are doubtful; see the notes after them.", "structure": {"cell": {"a": 5.214, "b": 5.222, "c": 9.274, "alpha": 85.96, "beta": 79.53, "gamma": 60.08}, "sites": [["Al", "2i", 0.1857, 0.1854, -0.0002], ["Si", "2i", 0.2394, 0.5065, 0.7033], ["Si", "2i", 0.4151, 0.1499, 0.2978], ["O", "2i", 0.0569, 0.9217, 0.072], ["O", "2i", 0.0624, 0.2839, 0.3643], ["O", "2i", 0.1394, 0.4959, 0.8802], ["O", "2i", 0.3937, 0.174, 0.6367], ["O", "2i", 0.4724, 0.6288, 0.6655], ["O", "2i", 0.4591, 0.1028, 0.1205]], "relaxed_in": "r²SCAN+rVV10", "starting_structure": "a calculated one from the Alexandria database"}, "values": {"electron_frohlich_coupling": 6.71, "electron_polaron_binding_meV": null, "electron_polaron_mass_m_e": null, "hole_frohlich_coupling": 16.9, "hole_polaron_binding_meV": null, "hole_polaron_mass_m_e": null, "mean_longitudinal_polar_phonon_meV": 96}, "ground_state": {"method": "r²SCAN+rVV10", "program": "dft", "energy_above_hull_meV_per_atom": 82, "magnetic_order": "none"}, "notes_on_the_results": {"notes": ["ε∞ is 2.41 and ε₀ is 4.68, and 1/ε∞ − 1/ε₀, as a mean over directions, is 0.200. The longitudinal polar modes that screen most lie between 56 and 149 meV.", "Electrons, at the zone-boundary point k = (0, 0, 0.5): the conductivity mass is 7.2, and α uses ⟨√m⟩² = 7.5. Summed over the polar modes, α is 6.71, and with a mean phonon of 96 meV the length √(ħ/2mω) is 2.3 Å. The polaron is bound by 736 meV, and its mass is 88. The polaron's binding and mass count as no value, since so strongly coupled a carrier may well trap itself and hop, which a large polaron's model doesn't describe.", "Holes, at a point near k = (0.33, −0.31, 0.03): the conductivity mass is 39, and α uses ⟨√m⟩² = 48. Summed over the polar modes, α is 16.91, and with a mean phonon of 95 meV the length √(ħ/2mω) is 0.9 Å. The polaron is bound by 3170 meV, and its mass is 88000. With the band's anisotropy, the coupling is taken to add to the polaron's mass as α = 18.99 would in a round band. By direction and band, the masses run from about 27 to 200 or more, so one mass stands for them only roughly. The polaron's binding and mass count as no value, since so strongly coupled a carrier may well trap itself and hop, which a large polaron's model doesn't describe."]}, "run_times": {"this_property": ["r²SCAN+rVV10 finite-difference Γ-point phonons with their ground state (18 atoms, 60 k-points): 3.1 min on 16 vCPUs (AMD EPYC).", "r²SCAN DFPT permittivity and Born charges with their ground state (18 atoms, 60 k-points, further k-points of its own for the field's response): 16 s on 4 vCPUs (Intel Xeon 6975P-C).", "r²SCAN+rVV10 single point with band energies, 2 runs (18 atoms, 60 k-points): 11 s (bands at 189 k-points) and 19 s (bands at 392 k-points) on 16 vCPUs (AMD EPYC).", "Together these used 59 vCPU-minutes."]}}